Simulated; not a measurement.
{"formula": "Sr3Sc4O9", "space_group": "R3", "property": "Bader charges", "method": {"name": "r²SCAN, with Bader's analysis of the density", "program": "our DFT code", "known_error": "In our tests on over 100 crystals, our DFT code's and VASP's mean charges of an element differed by 0.01 e in the median, and by about 0.3 e at most, in perchlorates, where our DFT code's match a calculation with all the electrons."}, "notes": ["A Bader charge is not an oxidation state: in a salt it's usually smaller, and in an alloy it also counts how the atoms share the space.", "Our own script averages the atoms' charges, and gives any maximum of the density on a bond between two like atoms of a non-metal or metalloid to those atoms.", "The remaining notes are on the crystal's structure and ground state.", "The gap in r²SCAN is typically 20 to 30% too narrow, by our tests."], "values": {"mean_charges_e": {"Sr": 1.59, "Sc": 2.05, "O": -1.44}, "mean_basin_volumes_Å3": {"Sr": 17.4, "Sc": 8.6, "O": 14.7}}, "structure": {"cell": {"a": 5.671, "c": 23.6}, "sites": [["Sr", "3a", 0, 0, 0], ["Sr", "3a", 0, 0, 0.1686], ["Sr", "3a", 0, 0, 0.5774], ["Sc", "3a", 0, 0, 0.3029], ["Sc", "3a", 0, 0, 0.4276], ["Sc", "3a", 0, 0, 0.7415], ["Sc", "3a", 0, 0, 0.8669], ["O", "9b", 0.0127, 0.5733, 0.0294], ["O", "9b", 0.1068, 0.3347, 0.9182], ["O", "9b", 0.1151, 0.7735, 0.4763]], "relaxed_in": "r²SCAN", "starting_structure": "a calculated one from the Alexandria database"}, "ground_state": {"method": "r²SCAN", "program": "our DFT code", "energy_above_hull_meV_per_atom": 39, "magnetic_order": "none"}, "run_times": {"this_property": ["Our DFT code, r²SCAN single point with Bader charges (16 atoms, 196 k-points): 22 s on 4 vCPUs (AMD EPYC)."]}}